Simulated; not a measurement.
{"formula": "Hf3Ni2PtZn3", "space_group": "P-62m", "property": "relaxed structure and formation energy", "method": {"name": "r²SCAN", "program": "dft", "known_error": "On alloys and other crystals with few anions or none in our tests, it missed measured formation enthalpies by 0.05 eV per atom and volumes by 1.5% on average. Its competing phases and elements may have used any of our builds. Put on one zero, their energies agreed within 0.13 meV per atom in nine of ten, but about one magnetic run in fifty ended in another state."}, "notes": ["A learned potential took the relaxation's first steps, and DFT finished it. No distortion of lower symmetry was looked for, except any that an order of spins or orbitals brings, so the crystal may be unstable against one.", "The values with spin–orbit coupling rest on a further run, with no atom moved. All the others leave it out.", "The hull is built from a list of measured and predicted phases of these elements, in the same method. Most of those were relaxed by a learned potential and then loosely by DFT, which in a few left the potential's cell as it was.", "In our tests the cohesive energies of 22 transition metals missed by 0.4 eV per atom on average, and a compound carries its elements' errors in proportion.", "The states at the Fermi level are averaged over about 0.1 eV.", "The formation energy is relative to hcp Hf, ferromagnetic fcc Ni, fcc Pt and hcp Zn.", "Our list of phases has no other structure of this formula, so none was compared."], "structure": {"cell": {"a": 6.913, "c": 3.421}, "sites": [["Hf", "3f", 0.4038, 0, 0], ["Ni", "2d", "1/3", "2/3", 0.5], ["Pt", "1a", 0, 0, 0], ["Zn", "3g", 0.7239, 0, 0.5]], "relaxed_in": "r²SCAN", "before_relaxation": {"source": "a calculated one from the Open Quantum Materials Database", "space_group": "P-62m", "cell": {"a": 6.929, "c": 3.46}, "sites": [["Hf", "3f", 0.4036, 0, 0], ["Ni", "2d", "1/3", "2/3", 0.5], ["Pt", "1a", 0, 0, 0], ["Zn", "3g", 0.7228, 0, 0.5]]}}, "values": {"formation_energy_eV_per_atom": -0.563, "energy_above_hull_meV_per_atom": 33, "cohesive_energy_eV_per_atom": 4.84, "band_gap_eV": 0.0, "states_at_fermi_level_per_eV_per_atom": 0.57, "unenhanced_sommerfeld_coefficient_mJ_per_K2_per_mol_of_atoms": 1.34, "density_g_per_cm3": 12.24, "volume_Å3_per_atom": 15.73, "magnetic_order": "none", "formation_energy_with_spin_orbit_eV_per_atom": -0.562, "band_gap_with_spin_orbit_eV": 0.0, "states_at_fermi_level_with_spin_orbit_per_eV_per_atom": 0.55, "dimensions_of_bonding": 3, "is_polar": false, "nearest_neighbours_Å": {"Ni–Zn": 2.53, "Pt–Zn": 2.56, "Hf–Ni": 2.71}, "neighbours": {"Hf": "4 Ni at 2.71 Å, 1 Pt at 2.79 Å, 6 Zn (2 at 2.80 and 4 at 3.01 Å) and 2 Hf at 3.42 Å", "Ni": "3 Zn at 2.53 Å and 6 Hf at 2.71 Å", "Pt": "6 Zn at 2.56 Å and 3 Hf at 2.79 Å", "Zn": "2 Ni at 2.53 Å, 2 Pt at 2.56 Å and 6 Hf (2 at 2.80 and 4 at 3.01 Å)"}, "shortest_distances_of_other_pairs_Å": {"Zn–Zn": 3.31, "Ni–Ni": 3.42, "Pt–Pt": 3.42}, "lowest_mixture_of_other_formulas": [{"formula": "HfNiZn", "space_group": "P-62m", "share_of_atoms": 0.667, "formation_energy_eV_per_atom": -0.44, "structure_is_from": "Alexandria"}, {"formula": "HfPtZn", "space_group": "Cmcm", "share_of_atoms": 0.333, "formation_energy_eV_per_atom": -0.908, "structure_is_by_analogy": true}], "energy_above_that_mixture_meV_per_atom": 33}, "notes_on_the_results": {"notes": ["No lower state came from starting with parallel or opposed spins."]}, "run_times": {"relaxation_and_ground_state": ["The learned potential PET-OMat, first guess at the structure, which DFT may not use (9 atoms): 9 s on 4 vCPUs (AMD EPYC).", "r²SCAN single point, 10 runs: from 13 s (9 atoms, 250 k-points, light settings) to 45 s (18 atoms, 5×5×5 k-mesh, spin-polarised, light settings) on 4 vCPUs (AMD EPYC), summing to 4.0 min.", "r²SCAN single point (18 atoms, 180 k-points, spin-polarised, light settings): 38 s on 16 vCPUs (AMD EPYC).", "r²SCAN relaxation (9 atoms, 297 k-points, 5 steps): 27 s on 4 vCPUs (AMD EPYC).", "r²SCAN relaxation (9 atoms, 735 k-points, 5 steps): 19 s on 16 vCPUs (AMD EPYC).", "r²SCAN single point with band energies (9 atoms, 432 k-points, bands at 158 k-points): 17 s on 16 vCPUs (Intel Xeon).", "r²SCAN single point with density of states (9 atoms, 225 k-points, 1,800-point k-mesh for the density of states): 27 s on 4 vCPUs (AMD EPYC).", "r²SCAN+SOC single point with density of states (9 atoms, 225 k-points, 1,800-point k-mesh for the density of states): 31 s on 16 vCPUs (AMD EPYC).", "Together these used 48 vCPU-minutes."]}}